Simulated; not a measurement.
{"formula": "V12FeSi3", "space_group": "Pmmm", "property": "magnetocrystalline anisotropy and orbital moments", "method": {"name": "r²SCAN with spin–orbit coupling, in the projected form, by second variation, summed by tetrahedra", "program": "dft", "known_error": "On 20 ferromagnetic metals in our tests, given their measured structures and orders, it had the measured easy direction for 16 and the anisotropy constant within a factor of two for 10, but another order can reverse its sign. r²SCAN has no unique form for spins that can tilt. On 60 random magnets with small cells, in the DFT code but with smearing, older PAW data and coarser k-meshes, the spin–orbit part in its multicollinear form, which we trust less, differed from the projected form's by a median of 21%, and had the other sign for 6. In the projected form, second variation came within 10% of self-consistent runs for 56 of the 58 of those that had both."}, "notes": ["The anisotropy is for 0 K, and includes the dipolar energy. We haven't tested the orbital moments against measurements.", "An element's sites are numbered as they come in the structure.", "The remaining notes are on the crystal's structure and ground state.", "r²SCAN puts the magnetic metals Cr, Fe and Co too low in energy beside many of their compounds, so one that has been made can seem unstable, most of all where that element is among its competing phases.", "r²SCAN can give a metal moments that are too large, or that the real one lacks, and can choose the wrong order."], "caution": "The crystal's structure or ground state is in some doubt; see the notes after the results.", "structure": {"cell": {"a": 4.655, "b": 4.663, "c": 9.352}, "sites": [["V", "2m", 0, 0.2527, 0], ["V", "2n", 0, 0.2442, 0.5], ["V", "2s", 0.5, 0, 0.1177], ["V", "2s", 0.5, 0, 0.3702], ["V", "4x", 0.2525, 0.5, 0.2477], ["Fe", "1f", 0.5, 0.5, 0], ["Si", "1h", 0.5, 0.5, 0.5], ["Si", "2q", 0, 0, 0.2506]], "relaxed_in": "r²SCAN", "starting_structure": "a calculated one from the Alexandria database"}, "values": {"anisotropy_constant_MJ_per_m3": 0.026, "anisotropy_energy_meV_per_magnetic_atom": 0.033, "easy_axis": "b", "hard_axis": "a", "direction_is_clear_of_the_k_point_error": true, "orbital_moments_μB": {"spins along b": {"V1": -0.005, "V3": -0.001, "V4": -0.002, "V5": -0.003, "Fe": 0.027}, "spins along c": {"V1": -0.007, "V3": -0.005, "V4": -0.002, "V5": -0.002, "Fe": 0.028}}}, "ground_state": {"method": "r²SCAN", "program": "dft", "energy_above_hull_meV_per_atom": 3, "magnetic_order": "ferrimagnetic", "kind_of_order_is_decided_in_this_method": false}, "notes_on_the_results": {"notes": ["Spin–orbit coupling is added to the collinear state by second variation. In r²SCAN the spin moments within atomic spheres are V1 0.23, V2 0.03, V3 0.16, V4 0.06, V5 0.10, Fe −1.53 μB.", "The easiest direction is b. Spins along c cost 0.0331 meV per magnetic atom more, and along a, the hardest, 0.0654. The barrier between the first two is K = 0.0262 MJ/m³, to within about 0.0040 from the k-points and how they are summed.", "In meV per magnetic atom, the energy along c less that along b is made of +0.0275 from spin–orbit coupling in second variation with smearing, +0.0073 from removing the smearing and −0.0017 from the dipolar fields between the atoms (without a sample's shape). Half the change in each element's spin–orbit energy is V +0.0202, Fe +0.0071, Si +0.0001. That splits what two elements cause together equally between them, and would add up to the first part if second order were exact.", "Orbital moments are means over a site's atoms, projected on orthogonalised (Löwdin) atomic orbitals, in second variation, and positive where parallel to the atom's spin.", "The dipolar part is summed over the spin density of the run without spin–orbit coupling. It leaves out each atom's field on itself, taking an atom to be all the points that lie nearest to it. With touching spheres as the atoms, it would be −0.0014 meV per magnetic atom, in place of −0.0017.", "In its projected form, r²SCAN sees the spin density only along the direction that is being tested, so a tilt of the spins away from that direction has no exchange field.", "The finest k-mesh has 1,728 points. The directions' energies are summed on it by tetrahedra, which have no smearing but converge more slowly with the k-mesh. The density, the spin and orbital moments and the elements' shares have a Gaussian smearing of 0.1 eV. The PAW data and the cutoff, of 561 eV, are the defaults of the DFT code.", "The remaining notes are on the crystal's structure and ground state.", "The magnetic order is undecided, since the lowest states are too close to rank with confidence."]}, "run_times": {"this_property": ["r²SCAN single point (16 atoms, 216 k-points, spin-polarised): 65 s on 8 vCPUs (Intel Xeon).", "NumPy and SciPy, dipolar sum over the spin density: 10 s on 8 vCPUs (Intel Xeon).", "r²SCAN single point with force-theorem magnetic anisotropy, continued from the converged state (16 atoms, 216 k-points, 1,728-point k-mesh for the non-self-consistent bands, spin-polarised): 9.8 min on 8 vCPUs (Intel Xeon).", "Together these used 88 vCPU-minutes."]}}